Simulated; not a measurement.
{"material": "amorphous GeO₂", "defect": "interstitial H", "method": "These results are calculated by density functional theory, in the hybrid HSE06 unless a key names another functional. The film is modelled by 6 periodic cells, with no surface, which were chosen from 11 for a low energy and a wide gap. First the learned potential PET-MAD-S 1.6 quenched them from the melt at about 60 K/ps, with springs to keep hot anions from pairing. r²SCAN then aged each by keeping whichever of over 100 local disturbances lowered it, and r²SCAN+rVV10 relaxed it to zero stress. Plain r²SCAN then relaxed its atoms once more. Each site is a random hollow of a cell. The film only relaxes about the defect, and isn't melted or annealed with it, so an impurity that was there during growth may be bonded otherwise. The search can move the defect by a bond or more, and to another place at each charge. Our plane-wave PAW DFT code relaxed each charge at fixed volume and spin, first in r²SCAN (500 eV) from distorted starts and from the neighbouring charges' structures, and then in HSE06 (450 eV) from the best of those, at the k-point (¼, ¼, ¼), with Γ too for the band edges. Spin–orbit coupling and zero-point motion are left out. Charged cells have Kumagai and Oba's correction, and vertical levels that of Gake et al., both in our own code, with the film's dielectric constants from perturbation theory in r²SCAN, at Γ in one to three of its cells.", "known_error": "In our tests, mostly on vacancies, H and main-group guests in oxides and nitrides, a site's thermodynamic level in HSE06 moved by 0.05 eV in VASP at the same structures (root mean square), by 0.2 in a cell four times as large, and by 0.2 with 60% more starts, which moved a mean of six sites by 0.1. Most hardly moved, and a few by 1 eV or more. Those starts moved HSE06's vertical levels by 0.4 eV, and formation energies in both HSE06 and r²SCAN by 0.2, apart from two sites in Si₃N₄. Where we compared them, HSE06's gaps of such cells lay from about 1.5 eV under measured ones (SiO₂ and AlN) to about 1 over (Nb₂O₅), so whether a level near an edge is in a real film's gap isn't settled.", "check_against_measurements": "In HSE06, eleven vertical levels in amorphous oxides were 0.9 eV from measured absorption, photoemission and detrapping energies (root mean square), which misses our bar of 0.6, though an absorption also has the attraction that these leave out. The error in a change was 1.2 eV, against 2.1 for predicting none. HSE06's thermodynamic levels in two silicate glasses failed against redox potentials in melts: under 80% of pairs were in order, and changes were worse than predicting none. A melt compensates each charge and these cells don't, and the errors follow the defect's charge, by about 1 eV for each unit.", "warnings": [], "definitions": "A level is the Fermi level at which two relaxed charges are equal in energy, whatever barrier lies between them. A vertical level keeps the atoms of its first charge, and has no attraction between electron and hole. Each method's edges are its own highest filled and lowest empty levels of the same cell with nothing added. They can be tail states, and they and the film's own traps can lie on the miscoordinated atoms that a fast quench leaves. U is the level at which a charge gains an electron less that at which it loses one. It is given only at sites where every carrier is on or beside the defect, so its mean needn't be the difference of the mean levels. A carrier counts as spread if under about half of it lies in a sphere of 15 atoms' volume. So small a cell can't hold a shallow, hydrogen-like state. A state with no unpaired electron is spin-restricted. Each method has its own state of each charge, which is the lowest that it found, except that one with a spread carrier has to be 0.7 eV lower to count, and one with a carrier trapped elsewhere 0.5 eV. Charges that weren't tried can be lower, as the film itself can trap further carriers. A bond is any contact within 0.45 Å of the covalent radii's sum that no third atom bridges at over 80°. Formation energies have the Fermi level at the method's own valence edge, and exchange atoms with H₂ molecules. They leave out what the glass itself gained, where undoing the defect shows a gain. An atom's spin or share is that in its Voronoi cell.", "charges_tried": ["+1", "0", "−1"], "site": "5 of 6", "place_angstrom": [6.89, 11.3, 2.32], "the_host_cells_atoms_by_number_of_bonds_in_r2scan": {"Ge": {"4": 36}, "O": {"2": 72}}, "structure_before_relaxing_made_from_the_r2scan_host": {"lattice_angstrom": [[12.326, -0.205, -0.277], [-0.206, 11.805, -0.128], [-0.279, -0.127, 11.4]], "positions_angstrom": {"Ge1": [4.34, 6.1, 3.84], "Ge2": [3.3, 0.14, 9.24], "Ge3": [2.19, 4.35, 8.9], "Ge4": [5.08, 2.06, 2.57], "Ge5": [4.16, 5.97, 7.0], "Ge6": [8.89, 7.92, 3.61], "Ge7": [11.45, 9.47, 8.55], "Ge8": [5.05, 1.23, 6.77], "Ge9": [4.36, 2.43, 10.8], "Ge10": [7.1, 5.72, 4.65], "Ge11": [1.97, 9.57, 7.82], "Ge12": [6.59, 3.94, 7.17], "Ge13": [1.63, 4.59, 3.51], "Ge14": [11.07, 9.94, 3.8], "Ge15": [8.91, 7.89, 9.43], "Ge16": [0.25, 2.47, 1.56], "Ge17": [8.96, 4.91, 8.85], "Ge18": [4.72, 11.15, 3.91], "Ge19": [4.97, 8.71, 7.75], "Ge20": [1.49, 6.27, 11.2], "Ge21": [6.52, 8.93, 5.05], "Ge22": [4.21, 7.78, 1.2], "Ge23": [-0.07, 11.8, -0.16], "Ge24": [9.91, 2.14, 8.42], "Ge25": [1.78, 11.07, 4.94], "Ge26": [0.57, 1.84, 8.25], "Ge27": [-0.16, 6.57, 2.27], "Ge28": [1.33, 9.04, 0.97], "Ge29": [6.85, 10.15, 9.62], "Ge30": [10.08, 4.5, 0.68], "Ge31": [7.22, 1.48, 10.13], "Ge32": [10.77, -0.15, 6.56], "Ge33": [2.85, 2.35, 4.96], "Ge34": [10.52, 0.23, 1.87], "Ge35": [8.05, 2.21, 1.78], "Ge36": [7.4, 8.48, 0.58], "O37": [3.23, 10.33, 4.32], "O38": [3.37, 3.57, 9.93], "O39": [3.03, 5.42, 2.92], "O40": [0.95, 1.52, 0.26], "O41": [9.11, 6.57, 8.31], "O42": [0.83, 5.72, 1.1], "O43": [0.9, 7.92, 10.92], "O44": [11.26, 3.22, 0.68], "O45": [4.82, 0.31, 2.57], "O46": [10.51, 10.1, 7.22], "O47": [8.13, 7.38, 10.91], "O48": [8.25, 8.95, 4.89], "O49": [11.92, 1.11, 2.44], "O50": [7.26, 4.5, 8.68], "O51": [7.61, 4.64, 5.91], "O52": [4.96, 4.43, 6.87], "O53": [0.27, 5.69, 3.72], "O54": [1.84, 3.76, 5.03], "O55": [7.19, -0.01, 9.24], "O56": [3.48, 6.52, 0.2], "O57": [4.59, 0.12, 8.04], "O58": [5.86, 2.55, 9.88], "O59": [3.05, 9.11, 1.33], "O60": [0.45, 8.76, 8.11], "O61": [2.81, 5.73, 8.04], "O62": [5.49, 0.42, 5.3], "O63": [8.57, 6.21, 3.86], "O64": [5.26, 9.51, 9.26], "O65": [1.95, 0.91, 4.52], "O66": [11.51, 1.82, 9.05], "O67": [6.77, 2.4, 2.94], "O68": [8.04, 8.41, 2.18], "O69": [6.19, 7.2, 5.11], "O70": [1.93, 1.17, 9.05], "O71": [0.47, 10.14, 4.3], "O72": [5.85, 9.59, 6.51], "O73": [3.6, 6.4, 5.4], "O74": [4.69, 7.49, 2.85], "O75": [10.52, 8.55, 9.69], "O76": [5.76, 5.04, 3.75], "O77": [10.76, 0.04, 0.12], "O78": [9.85, 3.79, 7.83], "O79": [0.74, 10.65, 0.89], "O80": [4.7, 2.92, 1.1], "O81": [6.48, 2.19, 7.13], "O82": [3.96, 0.72, 10.73], "O83": [5.35, 7.01, 7.78], "O84": [0.32, 8.25, 2.21], "O85": [8.77, 2.19, 9.74], "O86": [7.5, 10.12, -0.07], "O87": [5.73, 8.04, 0.39], "O88": [-0.04, 0.96, 6.87], "O89": [5.91, 9.89, 3.72], "O90": [9.18, 1.11, 2.51], "O91": [10.6, 8.24, 3.83], "O92": [9.54, 0.94, 7.18], "O93": [7.43, 1.29, 0.43], "O94": [7.95, 9.15, 8.67], "O95": [2.52, 10.31, 9.31], "O96": [3.27, 8.54, 7.31], "O97": [9.59, 4.95, 10.46], "O98": [1.19, 3.42, 7.83], "O99": [1.78, 10.89, 6.68], "O100": [1.07, 5.17, 9.96], "O101": [1.54, 3.29, 2.34], "O102": [10.51, 5.95, 1.6], "O103": [3.54, 2.09, 6.54], "O104": [10.4, 10.38, 2.26], "O105": [-0.26, 11.12, 9.6], "O106": [10.32, 11.2, 4.77], "O107": [8.61, 3.82, 1.36], "O108": [4.12, 2.75, 3.84], "H109": [6.89, 11.3, 2.32]}}, "gap_in_hse06_ev": 5.19, "gap_in_r2scan_ev": 3.9, "levels": [{"charges": "+1/0", "above_valence_edge_in_hse06_ev": 4.28, "below_conduction_edge_in_hse06_ev": 0.91, "above_valence_edge_in_r2scan_ev": 3.31, "notes_on_hse06": ["Here a carrier lies mainly on the film's atoms beyond the defect's first neighbours at charge 0, in a trap that the film has anyway or that the defect made."]}, {"charges": "0/−1", "above_valence_edge_in_hse06_ev": 4.17, "below_conduction_edge_in_hse06_ev": 1.02, "above_valence_edge_in_r2scan_ev": 3.26, "notes_on_hse06": ["Here a carrier lies mainly on the film's atoms beyond the defect's first neighbours at charge 0 and −1, in a trap that the film has anyway or that the defect made."]}, {"charges": "+1/−1", "above_valence_edge_in_hse06_ev": 4.23, "below_conduction_edge_in_hse06_ev": 0.97, "above_valence_edge_in_r2scan_ev": 3.28, "notes_on_hse06": ["Here a carrier lies mainly on the film's atoms beyond the defect's first neighbours at charge −1, in a trap that the film has anyway or that the defect made."]}], "states_in_hse06": [{"charge": "+1", "unpaired_electrons": 0, "carriers": "on or beside the defect", "lowest_of_the_charges_tried_at_fermi_levels": "below 4.23 eV", "formation_energy_in_hse06_ev": -3.87, "formation_energy_in_r2scan_ev": -2.94, "correction_included_in_hse06_ev": 0.23, "bonds_of_the_added_H": "O at 0.96 Å", "unpaired_electrons_tried_in_either_method": [0], "starts": {"HSE06": 1, "r²SCAN": 26}, "largest_force_ev_per_angstrom": 0.019, "relaxed_positions_of_atoms_that_moved_over_0.15_angstrom": {"Ge4": [4.86, 1.98, 2.54], "Ge6": [9.45, 7.47, 2.92], "Ge8": [4.91, 1.23, 6.61], "Ge10": [7.24, 5.88, 4.43], "Ge12": [6.51, 3.93, 6.78], "Ge14": [10.91, 9.9, 4.14], "Ge16": [0.02, 2.55, 1.49], "Ge17": [8.66, 4.89, 8.77], "Ge18": [4.46, 11.05, 3.74], "Ge21": [6.59, 9.2, 4.92], "Ge25": [1.66, 10.97, 4.99], "Ge27": [0.06, 6.91, 2.36], "Ge28": [1.66, 9.2, 0.99], "Ge30": [9.59, 3.49, 0.0], "Ge31": [7.12, 1.3, 10.28], "Ge33": [2.62, 2.26, 4.92], "Ge34": [10.48, 0.07, 2.01], "Ge35": [7.83, 1.69, 1.94], "O37": [2.96, 10.24, 4.08], "O38": [3.51, 3.63, 9.82], "O40": [0.82, 1.5, 0.35], "O42": [0.66, 5.93, 1.06], "O43": [1.0, 8.08, 10.98], "O44": [11.26, 3.4, 0.33], "O45": [4.53, 0.26, 2.45], "O48": [8.1, 10.05, 4.99], "O49": [11.47, 1.44, 2.44], "O50": [7.04, 4.44, 8.36], "O51": [7.62, 4.7, 5.67], "O52": [4.88, 4.43, 6.53], "O53": [0.28, 5.84, 3.73], "O54": [1.61, 3.67, 4.98], "O57": [4.65, 0.32, 8.07], "O58": [6.03, 2.62, 10.07], "O59": [3.41, 9.32, 1.04], "O62": [5.16, 0.29, 5.18], "O63": [8.67, 6.0, 3.45], "O64": [5.35, 9.44, 9.15], "O65": [1.73, 0.81, 4.53], "O67": [6.56, 2.12, 3.02], "O68": [8.2, 8.44, 2.15], "O69": [6.86, 7.49, 4.99], "O71": [0.26, 9.97, 4.85], "O72": [5.68, 9.59, 6.36], "O73": [3.72, 6.62, 5.33], "O74": [4.52, 7.56, 2.82], "O75": [10.61, 8.44, 9.6], "O76": [5.79, 5.26, 3.67], "O77": [10.75, -0.13, 0.28], "O78": [9.69, 3.72, 7.97], "O79": [0.89, 10.73, 0.97], "O81": [6.37, 2.19, 6.76], "O83": [5.43, 6.96, 7.62], "O84": [1.04, 8.36, 2.41], "O85": [8.84, 2.05, 10.09], "O87": [5.91, 7.81, 0.42], "O88": [-0.06, 1.01, 7.02], "O89": [5.74, 9.89, 3.54], "O90": [8.89, 0.49, 2.61], "O91": [10.21, 8.31, 4.26], "O92": [9.5, 0.88, 7.41], "O93": [7.21, 0.91, 0.51], "O97": [8.9, 4.76, 10.51], "O99": [2.03, 10.93, 6.7], "O101": [1.27, 3.42, 2.25], "O102": [10.7, 7.02, 1.8], "O103": [3.38, 2.05, 6.47], "O104": [10.71, 10.31, 2.46], "O106": [10.32, 11.4, 4.87], "O107": [8.62, 3.15, 1.37], "O108": [3.89, 2.68, 3.79], "H109": [8.04, 10.88, 4.5]}}, {"charge": "0", "unpaired_electrons": 1, "carriers": "some trapped elsewhere in the film", "formation_energy_in_hse06_ev": 0.41, "formation_energy_in_r2scan_ev": 0.37, "bonds_of_the_added_H": "O at 0.96 Å", "atoms_with_most_spin": [{"atom": "Ge30", "spin": 0.57, "from_the_added_atom_angstrom": 6.8, "bonds": "O at 1.76, O at 1.77, O at 1.77 Å"}, {"atom": "O44", "spin": 0.12, "from_the_added_atom_angstrom": 6.9, "bonds": "Ge at 1.74, Ge at 1.77 Å"}], "other_minima": [{"uncorrected_energy_over_this_in_hse06_ev": 0.77, "unpaired_electrons": 1, "carriers": "on or beside the defect"}], "unpaired_electrons_tried_in_either_method": [1], "starts": {"HSE06": 3, "r²SCAN": 34}, "largest_force_ev_per_angstrom": 0.016, "relaxed_positions_of_atoms_that_moved_over_0.15_angstrom": {"Ge4": [4.96, 1.93, 2.52], "Ge5": [4.24, 5.89, 6.86], "Ge6": [9.5, 7.55, 2.98], "Ge8": [4.95, 1.22, 6.62], "Ge10": [7.32, 5.88, 4.44], "Ge12": [6.63, 3.88, 6.77], "Ge14": [10.95, 9.98, 4.11], "Ge16": [0.01, 2.6, 1.4], "Ge17": [8.7, 4.85, 8.95], "Ge18": [4.52, 11.02, 3.75], "Ge20": [1.5, 6.47, 11.2], "Ge21": [6.6, 9.17, 5.03], "Ge22": [4.37, 7.82, 1.12], "Ge24": [9.9, 2.13, 8.6], "Ge27": [0.15, 6.99, 2.36], "Ge28": [1.76, 9.28, 0.95], "Ge30": [9.8, 4.32, 0.71], "Ge32": [10.75, 0.0, 6.63], "Ge33": [2.7, 2.26, 4.89], "Ge34": [10.52, 0.09, 1.92], "Ge35": [7.93, 1.8, 1.91], "Ge36": [7.54, 8.48, 0.65], "O37": [3.0, 10.22, 4.05], "O39": [3.08, 5.25, 2.94], "O41": [9.06, 6.48, 8.47], "O42": [0.64, 6.03, 1.0], "O43": [1.07, 8.16, 10.95], "O44": [11.19, 3.34, 0.21], "O45": [4.6, 0.21, 2.45], "O46": [10.5, 10.24, 7.28], "O47": [8.4, 7.48, 11.05], "O48": [8.08, 10.07, 5.19], "O49": [11.55, 1.43, 2.36], "O50": [7.14, 4.4, 8.34], "O51": [7.71, 4.64, 5.62], "O52": [5.01, 4.4, 6.45], "O53": [0.4, 5.9, 3.71], "O54": [1.67, 3.66, 4.93], "O57": [4.65, 0.29, 8.06], "O59": [3.51, 9.35, 1.0], "O60": [0.47, 8.87, 8.01], "O61": [2.89, 5.58, 7.87], "O62": [5.18, 0.26, 5.2], "O63": [8.76, 6.05, 3.48], "O64": [5.29, 9.34, 9.24], "O65": [1.8, 0.81, 4.51], "O67": [6.63, 2.07, 3.03], "O68": [8.22, 8.5, 2.25], "O69": [6.92, 7.46, 5.07], "O71": [0.29, 10.01, 4.83], "O72": [5.62, 9.52, 6.42], "O73": [3.79, 6.58, 5.33], "O74": [4.48, 7.59, 2.84], "O76": [5.88, 5.31, 3.61], "O77": [10.84, -0.19, 0.21], "O78": [9.87, 3.82, 8.16], "O79": [1.02, 10.82, 0.95], "O81": [6.44, 2.14, 6.75], "O83": [5.42, 6.9, 7.68], "O84": [1.16, 8.42, 2.38], "O85": [8.75, 1.98, 9.9], "O87": [5.99, 7.72, 0.51], "O89": [5.8, 9.85, 3.62], "O90": [8.92, 0.48, 2.46], "O91": [10.24, 8.4, 4.32], "O92": [9.53, 1.09, 7.23], "O93": [7.21, 1.16, 0.46], "O96": [3.23, 8.38, 7.46], "O97": [8.63, 4.67, 10.67], "O98": [1.1, 3.49, 7.97], "O99": [2.1, 10.89, 6.67], "O100": [1.16, 5.4, 9.91], "O101": [1.25, 3.49, 2.18], "O102": [10.78, 7.14, 1.87], "O104": [10.77, 10.34, 2.42], "O106": [10.3, 11.44, 4.83], "O107": [8.76, 3.3, 1.7], "O108": [3.95, 2.65, 3.74], "H109": [8.05, 10.87, 4.65]}}, {"charge": "−1", "unpaired_electrons": 0, "carriers": "some trapped elsewhere in the film", "lowest_of_the_charges_tried_at_fermi_levels": "above 4.23 eV", "formation_energy_in_hse06_ev": 4.58, "formation_energy_in_r2scan_ev": 3.63, "correction_included_in_hse06_ev": 0.56, "bonds_of_the_added_H": "O at 0.96 Å", "trapped_pairs": [{"what": "a pair of electrons", "mainly_on": [{"atom": "Ge30", "share": 0.49, "from_the_added_atom_angstrom": 6.9, "bonds": "O at 1.87, O at 1.88, O at 1.89 Å"}, {"atom": "O44", "share": 0.14, "from_the_added_atom_angstrom": 6.9, "bonds": "Ge at 1.70, Ge at 1.89 Å"}, {"atom": "O97", "share": 0.11, "from_the_added_atom_angstrom": 7.8, "bonds": "Ge at 1.70, Ge at 1.88 Å"}]}], "other_minima": [{"uncorrected_energy_over_this_in_hse06_ev": 0.8, "unpaired_electrons": 0, "carriers": "on or beside the defect"}], "unpaired_electrons_tried_in_either_method": [0], "starts": {"HSE06": 2, "r²SCAN": 22}, "largest_force_ev_per_angstrom": 0.034, "relaxed_positions_of_atoms_that_moved_over_0.15_angstrom": {"Ge4": [4.99, 1.91, 2.51], "Ge5": [4.25, 5.87, 6.83], "Ge6": [9.55, 7.58, 3.03], "Ge8": [4.95, 1.23, 6.6], "Ge10": [7.36, 5.91, 4.46], "Ge12": [6.64, 3.88, 6.75], "Ge14": [10.95, 10.01, 4.12], "Ge16": [-0.04, 2.65, 1.34], "Ge17": [8.63, 4.82, 9.04], "Ge18": [4.53, 11.01, 3.74], "Ge19": [4.94, 8.55, 7.74], "Ge20": [1.5, 6.49, 11.17], "Ge21": [6.61, 9.19, 5.07], "Ge22": [4.4, 7.81, 1.09], "Ge24": [9.89, 2.15, 8.63], "Ge27": [0.2, 7.04, 2.34], "Ge28": [1.83, 9.29, 0.91], "Ge30": [9.88, 4.56, 0.86], "Ge31": [7.14, 1.37, 10.22], "Ge32": [10.73, 0.02, 6.64], "Ge33": [2.7, 2.25, 4.86], "Ge35": [7.97, 1.87, 1.93], "Ge36": [7.57, 8.45, 0.69], "O37": [3.01, 10.21, 4.03], "O39": [3.13, 5.21, 2.93], "O41": [9.01, 6.45, 8.51], "O42": [0.63, 6.07, 0.96], "O43": [1.12, 8.19, 10.9], "O44": [11.11, 3.29, 0.18], "O45": [4.62, 0.19, 2.43], "O46": [10.48, 10.28, 7.31], "O47": [8.45, 7.49, 11.09], "O48": [8.02, 10.17, 5.28], "O49": [11.61, 1.41, 2.34], "O50": [7.09, 4.41, 8.32], "O51": [7.73, 4.64, 5.6], "O52": [5.03, 4.4, 6.37], "O53": [0.46, 5.94, 3.68], "O54": [1.67, 3.66, 4.88], "O55": [7.01, -0.12, 9.32], "O57": [4.64, 0.3, 8.04], "O59": [3.59, 9.36, 0.92], "O60": [0.46, 8.9, 7.98], "O61": [2.89, 5.54, 7.81], "O62": [5.17, 0.24, 5.2], "O63": [8.85, 6.08, 3.56], "O64": [5.28, 9.27, 9.28], "O65": [1.8, 0.8, 4.51], "O67": [6.64, 2.04, 3.05], "O68": [8.22, 8.48, 2.29], "O69": [6.96, 7.49, 5.11], "O71": [0.3, 10.0, 4.81], "O72": [5.59, 9.51, 6.46], "O73": [3.81, 6.6, 5.31], "O74": [4.44, 7.6, 2.81], "O75": [10.63, 8.48, 9.56], "O76": [5.93, 5.38, 3.59], "O77": [10.87, -0.23, 0.21], "O78": [9.8, 3.81, 8.18], "O79": [1.07, 10.83, 0.95], "O81": [6.44, 2.14, 6.72], "O83": [5.41, 6.87, 7.68], "O84": [1.31, 8.39, 2.33], "O85": [8.77, 1.85, 9.91], "O86": [7.37, 10.05, 0.01], "O87": [6.03, 7.65, 0.53], "O90": [8.93, 0.47, 2.44], "O91": [10.16, 8.48, 4.41], "O92": [9.54, 1.13, 7.23], "O93": [7.18, 1.2, 0.51], "O96": [3.21, 8.36, 7.49], "O97": [8.54, 4.57, 10.72], "O98": [1.08, 3.49, 7.97], "O99": [2.13, 10.87, 6.65], "O100": [1.18, 5.43, 9.87], "O101": [1.24, 3.52, 2.12], "O102": [10.91, 7.43, 1.97], "O103": [3.44, 2.1, 6.43], "O104": [10.77, 10.36, 2.44], "O105": [-0.13, 11.07, 9.69], "O106": [10.31, 11.46, 4.84], "O107": [8.8, 3.33, 1.79], "O108": [3.96, 2.61, 3.72], "H109": [8.02, 10.91, 4.66]}}]}